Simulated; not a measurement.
{"formula": "BaAg2Ga5", "space_group": "Immm", "property": "relaxed structure and formation energy", "method": {"name": "r²SCAN", "program": "dft", "known_error": "On alloys and other crystals with few anions or none in our tests, it missed measured formation enthalpies by 0.05 eV per atom and volumes by 1.5% on average. Its competing phases and elements may have used any of our builds. Put on one zero, their energies agreed within 0.13 meV per atom in nine of ten, but about one magnetic run in fifty ended in another state."}, "notes": ["A learned potential took the relaxation's first steps, and DFT finished it. No distortion of lower symmetry was looked for, except any that an order of spins or orbitals brings, so the crystal may be unstable against one.", "The hull is built from a list of measured and predicted phases of these elements, in the same method. Most of those were relaxed by a learned potential and then loosely by DFT, which in a few left the potential's cell as it was.", "In our tests the cohesive energies of 22 transition metals missed by 0.4 eV per atom on average, and a compound carries its elements' errors in proportion.", "The states at the Fermi level are averaged over about 0.1 eV.", "A label such as Ga1 counts that element's sites, in the structure's order.", "The formation energy is relative to bcc Ba, fcc Ag and α-Ga.", "Our list of phases has no other structure of this formula, so none was compared."], "structure": {"cell": {"a": 4.401, "b": 7.311, "c": 10.484}, "sites": [["Ba", "2a", 0, 0, 0], ["Ag", "4j", 0.5, 0, 0.255], ["Ga", "2d", 0.5, 0, 0.5], ["Ga", "8l", 0, 0.1827, 0.3651]], "relaxed_in": "r²SCAN", "before_relaxation": {"source": "a guess, made by putting other elements into a known structure and scaling its cell", "space_group": "Immm", "cell": {"a": 4.348, "b": 7.547, "c": 10.455}, "sites": [["Ba", "2a", 0, 0, 0], ["Ag", "4j", 0.5, 0, 0.2564], ["Ga", "2d", 0.5, 0, 0.5], ["Ga", "8l", 0, 0.1833, 0.3584]]}}, "values": {"formation_energy_eV_per_atom": -0.223, "energy_above_hull_meV_per_atom": 99, "cohesive_energy_eV_per_atom": 2.97, "band_gap_eV": 0.0, "states_at_fermi_level_per_eV_per_atom": 0.33, "unenhanced_sommerfeld_coefficient_mJ_per_K2_per_mol_of_atoms": 0.79, "density_g_per_cm3": 6.91, "volume_Å3_per_atom": 21.08, "magnetic_order": "none", "dimensions_of_bonding": 3, "is_polar": false, "nearest_neighbours_Å": {"Ag–Ga": 2.57, "Ba–Ag": 3.46}, "neighbours": {"Ba": "4 Ag at 3.46 Å and 10 Ga (8 at 3.50 and 2 at 3.66 Å)", "Ag": "7 Ga (1 at 2.57, 2 at 2.64 and 4 at 2.82 Å) and 2 Ba at 3.46 Å", "Ga1": "2 Ag at 2.57 Å (180° apart), 8 Ga at 2.94 Å and 2 Ba at 3.66 Å [cuboctahedron]", "Ga2": "3 Ag (1 at 2.64 and 2 at 2.82 Å), 4 Ga (1 at 2.67, 1 at 2.83 and 2 at 2.94 Å) and 2 Ba at 3.50 Å [2 more Ga at 3.41 Å]"}, "lowest_mixture_of_other_formulas": [{"formula": "BaGa4", "space_group": "I4/mmm", "share_of_atoms": 0.625, "formation_energy_eV_per_atom": -0.509, "structure_is_from": "the Materials Project"}, {"formula": "Ag7Ga2", "space_group": "P-62m", "share_of_atoms": 0.321, "formation_energy_eV_per_atom": -0.014, "structure_is_by_analogy": true}, {"formula": "Ga", "share_of_atoms": 0.054}], "energy_above_that_mixture_meV_per_atom": 99}, "notes_on_the_results": {"notes": ["No moments survive from a start with parallel spins."]}, "run_times": {"relaxation_and_ground_state": ["The learned potential PET-MAD, first guess at the structure, which DFT may not use (8 atoms): 10 s on 4 vCPUs (AMD EPYC).", "r²SCAN single point, 4 runs (8 atoms): from 12 s (192 k-points, light settings) to 26 s (540 k-points) on 4 vCPUs (Intel Xeon), summing to 79 s.", "r²SCAN relaxation, 2 runs (8 atoms): 13 s (288 k-points, 5 steps) and 19 s (540 k-points, 4 steps) on 16 vCPUs (Intel Xeon).", "r²SCAN single point with band energies (8 atoms, 288 k-points, bands at 228 k-points): 16 s on 16 vCPUs (Intel Xeon).", "Together these used 19 vCPU-minutes."]}}